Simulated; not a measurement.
{"formula": "Ba2LaGaTe5", "space_group": "P-1", "property": "relaxed structure and formation energy", "method": {"name": "r²SCAN+rVV10", "program": "dft"}, "notes": ["A learned potential took the relaxation's first steps, and DFT finished it. No distortion of lower symmetry was looked for, except any that an order of spins or orbitals brings, so the crystal may be unstable against one.", "The values with spin–orbit coupling rest on a further run, with no atom moved. All the others leave it out.", "The hull is built from a list of measured and predicted phases of these elements, in the same method. Most of those were relaxed by a learned potential and then loosely by DFT, which in a few left the potential's cell as it was.", "A label such as Ba1 counts that element's sites, in the structure's order.", "The formation energy is relative to bcc Ba, double hcp La, α-Ga and trigonal Te.", "Our list of phases has no other structure of this formula, so none was compared.", "The gap in r²SCAN+rVV10 is typically 20 to 30% too narrow, by our tests.", "With spin–orbit coupling a gap in r²SCAN+rVV10 is usually too narrow, so it needn't be nearer the real one than the gap without."], "values": {"formation_energy_eV_per_atom": -1.585, "energy_above_hull_meV_per_atom": 9, "cohesive_energy_eV_per_atom": 4.28, "band_gap_eV": 1.37, "gap_is_direct": false, "least_direct_gap_eV": 1.76, "density_g_per_cm3": 5.64, "volume_Å3_per_atom": 36.69, "magnetic_order": "none", "formation_energy_with_spin_orbit_eV_per_atom": -1.578, "band_gap_with_spin_orbit_eV": 1.18, "least_direct_gap_with_spin_orbit_eV": 1.59, "dimensions_of_bonding": 3, "is_polar": false, "nearest_neighbours_Å": {"Ga–Te": 2.57, "La–Te": 3.16, "Ba–Te": 3.48}, "neighbours": {"Ba1 and Ba2": "8 Te at 3.48 to 3.87 Å", "La": "6 Te at 3.16 to 3.30 Å [LaTe₆ octahedron, angles 83 to 95°]", "Ga": "4 Te (1 at 2.57, 2 at 2.63 and 1 at 2.72 Å) [GaTe₄ tetrahedron, angles 101 to 116°]", "Te1": "1 Ga at 2.57 Å and 4 Ba at 3.48 to 3.54 Å", "Te2": "2 La at 3.16 Å (90° apart) and 3 Ba (1 at 3.58, 1 at 3.61 and 1 at 3.67 Å)", "Te3": "1 Ga at 2.72 Å, 2 La at 3.29 and 3.30 Å and 3 Ba (1 at 3.64, 1 at 3.65 and 1 at 3.87 Å)", "Te4 and Te5": "1 Ga at 2.63 Å, 1 La at 3.21 to 3.23 Å and 3 Ba at 3.52 to 3.80 Å"}, "shortest_distances_of_other_pairs_Å": {"La–Ga": 3.85}, "lowest_mixture_of_other_formulas": [{"formula": "BaGa2Te4", "space_group": "P4/nbm", "share_of_atoms": 0.389, "formation_energy_eV_per_atom": -0.932, "structure_is_by_analogy": true}, {"formula": "BaLa2Te4", "space_group": "I-42d", "share_of_atoms": 0.389, "formation_energy_eV_per_atom": -1.958, "structure_is_by_analogy": true}, {"formula": "BaTe", "space_group": "Fm-3m", "share_of_atoms": 0.222, "formation_energy_eV_per_atom": -2.114, "structure_is_from": "the Materials Project"}], "energy_above_that_mixture_meV_per_atom": 9}, "structure": {"cell": {"a": 7.819, "b": 9.423, "c": 10.204, "alpha": 103.68, "beta": 102.74, "gamma": 107.65}, "sites": [["Ba", "2i", 0.1405, 0.4815, 0.2995], ["Ba", "2i", 0.1528, 0.9893, 0.2916], ["La", "2i", 0.4986, 0.236, 0.9965], ["Ga", "2i", 0.3053, 0.372, 0.6877], ["Te", "2i", 0.0169, 0.7623, 0.509], ["Te", "2i", 0.1848, 0.9034, 0.9384], ["Te", "2i", 0.1922, 0.4036, 0.9231], ["Te", "2i", 0.4816, 0.6521, 0.676], ["Te", "2i", 0.486, 0.1771, 0.6695]], "relaxed_in": "r²SCAN+rVV10", "before_relaxation": {"source": "a guess, made by putting other elements into a known structure and scaling its cell", "space_group": "P-1", "cell": {"a": 7.935, "b": 9.425, "c": 10.269, "alpha": 103.35, "beta": 102.89, "gamma": 107.41}, "sites": [["Ba", "2i", 0.1379, 0.4806, 0.2912], ["Ba", "2i", 0.1462, 0.9859, 0.2892], ["La", "2i", 0.4984, 0.2333, 0.9984], ["Ga", "2i", 0.3078, 0.3732, 0.6872], ["Te", "2i", 0.0163, 0.759, 0.5091], ["Te", "2i", 0.1947, 0.9075, 0.9422], ["Te", "2i", 0.2052, 0.4091, 0.9303], ["Te", "2i", 0.486, 0.6597, 0.6815], ["Te", "2i", 0.4865, 0.1739, 0.679]]}}, "notes_on_the_results": {"notes": ["Through its 8 Te, Ba1 shares faces with 2 Ba, edges with 5 Ba, 3 La and 3 Ga, and corners with 2 Ba, 3 La and 1 Ga. Through its 8 Te, Ba2 shares faces with 2 Ba, edges with 5 Ba, 3 La and 2 Ga, and corners with 2 Ba, 3 La and 2 Ga. Through its 6 Te, La shares edges with 6 Ba, 2 La and 2 Ga, and corners with 6 Ba. Through its 4 Te, Ga shares edges with 5 Ba and 2 La, and corners with 3 Ba.", "No moments survive from a start with parallel spins.", "The band gap is indirect, from Γ to the zone-boundary point k = (0.5, 0, −0.5). The least direct gap lies at a point near k = (−0.48, 0.02, 0.42). Here k is in the reciprocal axes of the conventional cell."], "on_the_method": {"known_error": "On compounds with a large volume per atom in our tests, it missed measured formation enthalpies by 0.06 eV per atom and volumes by 1.7% on average. Its competing phases and elements may have used any of our builds. Put on one zero, their energies agreed within 0.13 meV per atom in nine of ten, but about one magnetic run in fifty ended in another state."}}, "run_times": {"relaxation_and_ground_state": ["The learned potential PET-MAD, first guess at the structure, which DFT may not use (18 atoms): 14 s on 4 vCPUs (Intel Xeon).", "r²SCAN+rVV10 single point (18 atoms, 18 k-points, spin-polarised): 10 s on 16 vCPUs (AMD EPYC).", "r²SCAN+rVV10 single point (18 atoms, 12 k-points): 23 s on 4 vCPUs (Intel Xeon).", "r²SCAN+rVV10 relaxation, 2 runs (18 atoms): 30 s (72 k-points, 2 steps) and 49 s (18 k-points, 7 steps) on 16 vCPUs (Intel Xeon).", "r²SCAN+rVV10 single point with band energies, 3 runs (18 atoms, 18 k-points): from 25 s (bands at 83 k-points) to 53 s (bands at 45 k-points) on 16 vCPUs, summing to 1.8 min.", "r²SCAN+rVV10+SOC single point with band energies, 2 runs (18 atoms, 12 k-points): 26 s (bands at 15 k-points) and 28 s (with a search for the band edges over many further k-points) on 16 vCPUs (AMD EPYC).", "Together these used 70 vCPU-minutes."]}}